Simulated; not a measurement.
{"formula": "TaAuZn2", "space_group": "P4mm", "property": "orbital make-up of the electronic states", "method": {"name": "r²SCAN, with Löwdin's projections of the states", "program": "our DFT code", "known_error": "In our tests on 61 crystals, our DFT code and VASP agreed within 0.05 eV on a centre and 1 point on a share nine times in ten, but another choice of orbitals often changes a share by 10 to 60% of itself, and typically moves a centre by 0.1 eV, or by 0.3 for an early metal's d and 0.7 for a metal's p."}, "notes": ["Our DFT code projects the states on free atoms' orbitals, made orthogonal by Löwdin's method, and our own script averages over energy, so counts and shares are approximate.", "A shell's centre is the mean energy of the middle 80% of its filled states, over all its element's atoms, and its marks are the means around their 10% and 90% points. Its count includes its share of the bonds, so a formally empty shell has one too.", "In our tests against measurement (in arXiv:1505.05245 and arXiv:2007.11150), r²SCAN put the d states of Zn and Cd 1.6 to 3.2 eV too high.", "Energies are from the Fermi level, and states are counted down to −12 eV, or −17 for Ta 5d and Zn 3d. A shell may have gaps between its marks, so its centre is a mean and needn't be a level. Weight in a distant band can pull a mark far out, and the centre too.", "Densities of states are of both spins, and are converged to about 5%, except beside narrow peaks and in dips. Those at the Fermi level are averaged over about 0.1 eV, so beside a steep edge they take in its tail.", "The rest of the states lies in shells that aren't named, such as most elements' outer s, or in no orbital, as between the atoms. Most metals' empty p shells aren't projected on, so their neighbours' counts and shares take in part of that weight.", "These states are calculated without spin–orbit coupling, which would split Au 5d and Ta 5d."], "structure": {"cell": {"a": 2.911, "c": 7.361}, "sites": [["Ta", "1a", 0, 0, 0], ["Au", "1b", 0.5, 0.5, 0.2787], ["Zn", "1a", 0, 0, 0.5249], ["Zn", "1b", 0.5, 0.5, 0.7482]], "relaxed_in": "r²SCAN", "starting_structure": "a calculated one from the Alexandria database"}, "values": {"filled_shells": {"Ta 5d": {"electrons_per_atom": 4.4, "centre_eV": -2.3, "lower_mark_eV": -6.1, "upper_mark_eV": -0.5}, "Au 5d": {"electrons_per_atom": 9.6, "centre_eV": -5.33, "lower_mark_eV": -7.0, "upper_mark_eV": -3.4}, "Zn 3d": {"electrons_per_atom": 10.0, "centre_eV": -7.86, "lower_mark_eV": -8.5, "upper_mark_eV": -7.2}}, "states_at_the_fermi_level_per_eV_per_atom": 0.27, "mean_states_per_eV_per_atom_in_ranges_from_the_fermi_level": {"−1.5 to 0 eV": 0.5, "−0.3 to 0 eV": 0.31, "0 to 0.3 eV": 0.27, "0 to 1.5 eV": 0.31}, "shares_at_the_fermi_level_percent": {"Ta 5d": 53, "Au 5d": 8, "Zn 3d": 1, "the rest": 38}, "states_at_the_fermi_level_per_eV_per_atom_of_its_element": {"Ta 5d": 0.58, "Au 5d": 0.091, "Zn 3d": 0.007}}, "ground_state": {"method": "r²SCAN", "program": "our DFT code", "energy_above_hull_meV_per_atom": 86, "magnetic_order": "none"}, "notes_on_the_results": {"notes": ["Within 1.5 eV of the Fermi level the density of states, per eV and atom and averaged over about 0.1 eV, is highest (0.68) at −1.00 eV. It stays above half of that from −2.38 to −0.23 eV, which reaches beyond those 1.5 eV. Within 1.5 eV of the Fermi level it is lowest (0.25) at +0.40 eV."]}, "run_times": {"this_property": ["Our DFT code, r²SCAN single point with density of states (4 atoms, 720 k-points, 4,356-point k-mesh for the density of states): 23 s on 4 vCPUs (AMD EPYC)."]}}